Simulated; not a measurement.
{"material": "amorphous SiO₂/largely crystalline HfO₂ with an oxide layer of 75% P and 25% Al", "family": "dipole layers between amorphous silica and largely crystalline hafnia", "design": {"dopant": "P", "codopant": "Al", "share": 25}, "added_cations_1e14_per_cm2": {"Al": 1.81, "P": 5.44}, "method": "Learned potentials made this structure. NEP89 quenched the two films, and PET-MAD relaxed them, and then, with every mass set to 25 u, melted the middle of the stack at 5000 K, held it at 3200 K for 4.5 ps, cooled it to 1400 K in 9 ps and then to 100 K, and relaxed it. r²SCAN at 500 eV (PAW, Γ point, dipole correction) then relaxed it for up to 12 steps, towards 0.12 eV/Å. Atoms tagged 0 stayed where the potentials put them, and those tagged 2 moved as one body. The undoped stacks' and crystalline oxides' values were calculated beforehand in the DFT code, with the same PAW files. A threshold shift is the vacuum step of a blank, which is the same stack with a layer of HfO₂, less this stack's. In trials with P alone, no chain of bonds joined the silica to the hafnia in 3 of 16 cells. The shift of such a cell is that of two separate faces with the oxide between them, and not of a bonded gate stack.", "check_against_measurements": "This method missed its check: for six elements, differences between mean shifts were 0.32 V off, where 0.25 was allowed and predicting no change gives 0.44. That supports a large change's direction, and not its size. The other quantities are unchecked. Measured with Al alone, in other stacks: +40 mV for each 10¹⁴/cm² (Suarez-Segovia et al., IEEE Electron Device Letters), and +0.12 V for 0.56 nm of its oxide (Zheng et al., IEEE Transactions on Electron Devices, 2022). No measured shift was compared for P.", "limits": "There is no silicon channel, gate metal or fixed charge, and the layer was put at the interface by hand. The potentials have no explicit long-range electrostatics. PET-MAD's energies favour large dipoles more than r²SCAN's do, so it probably exaggerates differences between layers. The slab's free faces can set its gap. The melt's height is fixed by an assumed volume for each oxide, which the added thickness mostly repeats.", "note": "This is one small glass. Its step scatters from glass to glass by 0.6 to 1.2 V, depending on the layer, so only the mean of many is a prediction. A state's shares are as the DFT code divides it among the atoms, and another division would give other shares.", "zero_of_the_shifts": "The blank only adds HfO₂ to HfO₂, which should shift nothing, yet its vacuum step lies 0.26 ± 0.05 V from that of the stack with no layer, for an unknown cause. So the zero of these shifts is unsure by about that much, and those from the blank were mostly more negative than the measured ones.", "threshold_shift_of_all_cells_V": {"mean": -0.291, "standard_error": 0.093, "cells": 126, "mean_from_the_stack_with_no_layer": -0.027}, "r2SCAN": {"vacuum_step_hafnia_less_silica_eV": 0.921, "slab_gap_eV": 3.491, "highest_filled_state_shares": {"Si": 0.0, "O": 0.96, "Hf": 0.04, "Al": 0.0, "P": 0.0}, "lowest_empty_state_shares": {"Si": 0.25, "O": 0.74, "Hf": 0.0, "Al": 0.0, "P": 0.01}, "threshold_shift_V": -2.774, "largest_force_left_eV_per_angstrom": 0.088, "dopants": {"Al": {"effective_coordination_number": 3.89, "oxygen_bond_angstrom": 1.759, "share_of_its_oxygens_on_Si": 0.38, "share_of_its_oxygens_on_Hf": 0.62}, "P": {"effective_coordination_number": 3.88, "oxygen_bond_angstrom": 1.537, "share_of_its_oxygens_on_Si": 0.43, "share_of_its_oxygens_on_Hf": 0.43}}, "Si_O_Si_bridges": 41, "oxygens_on_one_Si": 14, "O_O_bonds": 0}, "structure_from_the_learned_potentials": {"cell_angstrom": [10.5, 10.5, 30.0], "elements": "Si Si Si O O O O O Si O O O O O O O O O Si O Si O O O Si O O O O O Si O Si O O Si Si O Si Si Si O O O Si O O O Si O O Si O Si Si O O O O O O O O Si O O O Si Si O Si Si Hf O O Hf Hf O Hf O O O O O O Hf O Hf O Hf Hf O O Hf Hf O O O O Hf O O Hf O O O O Hf Hf Hf O Hf O O O O O Hf O O O O O Hf O Hf Hf O Hf O O O Hf O Hf O O O O O Hf O O O O Al P O O O O O O O O P O O O O O O P P O P P O O Al", "tags": "10100011001001011011010010101011010110001111011001101101000110010101100012212221222112122222121212221112112111221111212111212122111122222121112111111111111111111111111111", "positions_angstrom": [[4.944, 9.459, 10.684], [5.356, 6.507, 5.867], [5.494, 1.628, 9.171], [4.18, 5.397, 5.706], [1.628, 4.806, 5.635], [1.114, 8.47, 7.801], [4.98, 2.644, 10.311], [4.385, 4.861, 14.418], [8.049, 5.33, 6.079], [6.78, 2.412, 8.532], [9.461, 2.092, 12.605], [6.089, 2.103, 6.015], [2.906, 4.525, 7.93], [9.816, 9.503, 13.651], [0.042, 10.028, 6.002], [7.554, 2.87, 11.074], [0.231, 4.547, 12.042], [6.75, 5.894, 5.274], [2.938, 5.597, 9.128], [5.534, 9.569, 12.196], [1.043, 8.726, 6.209], [5.369, 8.153, 9.822], [2.514, 9.02, 5.65], [9.442, 9.755, 8.335], [0.515, 1.768, 9.478], [4.476, 9.098, 7.553], [3.336, 9.572, 10.826], [7.927, 3.803, 6.587], [1.47, 10.395, 12.603], [8.487, 1.21, 6.784], [0.384, 4.675, 10.402], [0.87, 3.292, 9.778], [0.017, 8.71, 8.959], [5.94, 5.398, 16.498], [3.513, 2.834, 5.993], [9.665, 2.241, 14.166], [8.59, 1.659, 11.336], [0.571, 7.324, 5.549], [4.574, 1.642, 6.366], [4.758, 7.742, 8.387], [6.003, 2.977, 11.511], [9.563, 1.416, 10.108], [5.674, 0.206, 9.913], [5.798, 1.794, 12.622], [0.358, 5.767, 5.988], [1.712, 0.977, 10.206], [0.74, 9.101, 10.356], [5.62, 6.753, 7.45], [9.351, 6.058, 8.513], [1.589, 5.699, 10.037], [9.418, 5.005, 9.765], [4.083, 9.208, 5.972], [3.313, 4.36, 12.109], [3.191, 4.064, 13.71], [9.804, 0.37, 7.206], [9.606, 7.436, 9.288], [4.896, 7.964, 5.248], [0.142, 5.61, 7.608], [4.504, 1.344, 7.971], [7.797, 0.317, 11.745], [3.409, 6.27, 16.369], [0.369, 1.413, 7.911], [4.37, 0.25, 5.549], [4.452, 5.151, 16.02], [9.456, 5.36, 5.252], [1.735, 4.734, 14.085], [3.315, 7.041, 8.554], [1.829, 10.092, 11.02], [6.457, 0.294, 12.644], [8.207, 6.273, 7.399], [3.06, 4.377, 6.307], [7.349, 2.369, 6.996], [3.956, 7.636, 19.81], [9.912, 5.186, 24.696], [6.416, 7.992, 24.751], [1.25, 2.064, 20.201], [1.166, 9.144, 24.32], [9.914, 10.435, 24.697], [8.163, 3.893, 24.325], [5.837, 2.037, 15.454], [1.164, 7.674, 22.93], [1.163, 5.149, 22.738], [2.913, 5.186, 24.691], [1.092, 0.07, 19.238], [9.328, 9.179, 20.742], [2.914, 1.31, 23.221], [8.485, 2.091, 19.048], [8.166, 9.142, 24.324], [6.411, 2.743, 24.752], [6.413, 1.306, 23.227], [1.164, 3.894, 24.319], [8.162, 2.422, 22.938], [6.512, 6.549, 21.143], [2.915, 6.56, 23.221], [5.688, 4.675, 20.675], [4.673, 10.399, 22.739], [6.478, 0.975, 21.047], [2.915, 7.996, 24.747], [4.67, 5.15, 22.74], [4.665, 3.893, 24.322], [4.341, 0.43, 18.707], [1.011, 7.614, 19.742], [0.97, 9.262, 20.721], [8.165, 7.673, 22.935], [7.91, 9.844, 18.7], [8.356, 6.913, 18.739], [8.163, 5.146, 22.741], [10.074, 7.913, 15.25], [8.256, 7.44, 20.542], [2.719, 0.014, 17.851], [4.667, 7.674, 22.933], [9.912, 1.307, 23.224], [6.851, 8.265, 17.014], [2.196, 2.198, 18.402], [2.046, 5.561, 18.547], [8.599, 6.656, 15.538], [8.164, 10.397, 22.742], [3.317, 3.892, 18.736], [6.414, 5.184, 24.698], [7.543, 4.183, 20.05], [3.949, 3.662, 16.681], [10.103, 3.875, 19.715], [1.163, 10.399, 22.737], [7.649, 6.122, 17.087], [9.917, 7.995, 24.748], [8.309, 0.483, 20.377], [4.668, 9.144, 24.322], [1.162, 2.422, 22.93], [1.105, 5.669, 20.412], [5.481, 8.817, 20.147], [3.054, 8.376, 18.086], [9.794, 6.377, 21.159], [6.416, 6.557, 23.225], [4.665, 2.424, 22.932], [9.914, 6.558, 23.223], [6.415, 10.434, 24.7], [2.916, 10.436, 24.69], [4.754, 3.157, 19.874], [2.912, 2.746, 24.745], [7.11, 0.316, 16.658], [4.631, 0.094, 20.609], [3.022, 9.17, 20.791], [9.915, 2.745, 24.749], [10.02, 1.289, 21.103], [2.884, 6.448, 21.14], [4.022, 2.147, 15.646], [7.005, 1.11, 15.356], [1.334, 9.397, 14.975], [0.719, 7.254, 16.587], [3.275, 0.716, 16.16], [5.757, 4.533, 11.919], [10.413, 6.358, 13.729], [9.989, 3.851, 14.347], [4.406, 6.717, 12.123], [2.851, 1.258, 21.118], [8.674, 3.626, 19.136], [6.852, 0.065, 14.225], [9.094, 9.31, 16.49], [4.236, 5.216, 10.057], [3.247, 2.549, 14.129], [2.125, 3.854, 20.427], [8.493, 4.296, 17.758], [0.633, 10.208, 13.925], [0.316, 4.945, 13.546], [4.703, 5.676, 19.285], [4.439, 5.363, 11.601], [7.778, 9.419, 17.246], [8.324, 1.914, 15.072], [0.365, 1.19, 14.502], [2.186, 6.932, 17.392]]}, "structure_after_r2SCAN": {"cell_angstrom": [10.5, 10.5, 30.0], "elements": "Si Si Si O O O O O Si O O O O O O O O O Si O Si O O O Si O O O O O Si O Si O O Si Si O Si Si Si O O O Si O O O Si O O Si O Si Si O O O O O O O O Si O O O Si Si O Si Si Hf O O Hf Hf O Hf O O O O O O Hf O Hf O Hf Hf O O Hf Hf O O O O Hf O O Hf O O O O Hf Hf Hf O Hf O O O O O Hf O O O O O Hf O Hf Hf O Hf O O O Hf O Hf O O O O O Hf O O O O Al P O O O O O O O O P O O O O O O P P O P P O O Al", "tags": "10100011001001011011010010101011010110001111011001101101000110010101100012212221222112122222121212221112112111221111212111212122111122222121112111111111111111111111111111", "positions_angstrom": [[4.996, 9.453, 10.7], [5.356, 6.507, 5.867], [5.51, 1.602, 9.178], [4.18, 5.397, 5.706], [1.628, 4.806, 5.635], [1.114, 8.47, 7.801], [5.018, 2.586, 10.349], [4.538, 4.932, 14.597], [8.049, 5.33, 6.079], [6.78, 2.412, 8.532], [9.567, 2.099, 12.604], [6.089, 2.103, 6.015], [2.906, 4.525, 7.93], [9.932, 9.452, 13.801], [0.042, 10.028, 6.002], [7.609, 2.799, 11.073], [0.315, 4.619, 12.099], [6.75, 5.894, 5.274], [2.943, 5.589, 9.148], [5.59, 9.574, 12.206], [1.043, 8.726, 6.209], [5.388, 8.14, 9.816], [2.514, 9.02, 5.65], [9.442, 9.755, 8.335], [0.526, 1.748, 9.493], [4.476, 9.098, 7.553], [3.386, 9.571, 10.815], [7.927, 3.803, 6.587], [1.475, 10.384, 12.549], [8.487, 1.21, 6.784], [0.385, 4.682, 10.457], [0.83, 3.275, 9.842], [0.017, 8.71, 8.959], [6.3, 5.384, 16.586], [3.513, 2.834, 5.993], [9.802, 2.209, 14.173], [8.655, 1.607, 11.387], [0.571, 7.324, 5.549], [4.574, 1.642, 6.366], [4.758, 7.742, 8.387], [6.067, 2.933, 11.533], [9.601, 1.326, 10.137], [5.732, 0.17, 9.882], [5.866, 1.784, 12.676], [0.358, 5.767, 5.988], [1.76, 0.954, 10.15], [0.779, 9.086, 10.332], [5.62, 6.753, 7.45], [9.351, 6.058, 8.513], [1.586, 5.69, 10.031], [9.431, 5.023, 9.784], [4.083, 9.208, 5.972], [3.479, 4.277, 12.275], [3.373, 4.076, 13.912], [9.804, 0.37, 7.206], [9.601, 7.442, 9.271], [4.896, 7.964, 5.248], [0.142, 5.61, 7.608], [4.504, 1.344, 7.971], [7.86, 0.287, 11.849], [3.806, 6.337, 16.641], [0.369, 1.413, 7.911], [4.37, 0.25, 5.549], [4.77, 5.178, 16.214], [9.456, 5.36, 5.252], [1.87, 4.709, 14.143], [3.315, 7.041, 8.554], [1.871, 10.082, 10.996], [6.51, 0.276, 12.74], [8.207, 6.273, 7.399], [3.06, 4.377, 6.307], [7.349, 2.369, 6.996], [4.176, 7.655, 20.124], [10.315, 5.178, 25.082], [6.818, 7.985, 25.137], [1.658, 2.102, 20.573], [1.568, 9.136, 24.706], [10.317, 10.428, 25.083], [8.566, 3.886, 24.711], [6.036, 2.012, 15.621], [1.567, 7.666, 23.316], [1.565, 5.142, 23.124], [3.315, 5.179, 25.078], [1.477, 0.126, 19.603], [9.652, 9.188, 20.999], [3.317, 1.303, 23.608], [8.845, 2.138, 19.416], [8.569, 9.135, 24.711], [6.814, 2.736, 25.138], [6.816, 1.299, 23.613], [1.566, 3.886, 24.706], [8.564, 2.415, 23.324], [6.893, 6.559, 21.533], [3.317, 6.552, 23.608], [6.02, 4.738, 21.04], [5.075, 10.392, 23.125], [6.879, 0.925, 21.407], [3.318, 7.989, 25.133], [5.072, 5.143, 23.126], [5.067, 3.886, 24.708], [4.743, 0.489, 19.088], [1.467, 7.687, 20.172], [1.326, 9.357, 21.122], [8.567, 7.665, 23.322], [8.258, 9.986, 18.883], [8.607, 6.927, 19.11], [8.566, 5.139, 23.128], [10.386, 7.903, 15.502], [8.631, 7.412, 20.932], [3.108, 0.114, 18.247], [5.069, 7.667, 23.32], [10.314, 1.3, 23.61], [7.214, 8.28, 17.278], [2.602, 2.244, 18.76], [2.459, 5.708, 18.878], [9.026, 6.596, 15.968], [8.566, 10.39, 23.128], [3.7, 3.968, 19.048], [6.816, 5.176, 25.085], [7.891, 4.209, 20.446], [4.254, 3.716, 16.911], [10.444, 3.94, 20.035], [1.565, 10.392, 23.124], [7.925, 6.136, 17.439], [10.32, 7.988, 25.134], [8.694, 0.509, 20.685], [5.07, 9.136, 24.708], [1.564, 2.415, 23.316], [1.499, 5.726, 20.778], [5.766, 8.769, 20.429], [3.377, 8.462, 18.377], [10.201, 6.399, 21.524], [6.818, 6.55, 23.612], [5.067, 2.417, 23.318], [10.316, 6.551, 23.609], [6.817, 10.426, 25.086], [3.318, 10.429, 25.076], [5.121, 3.23, 20.166], [3.315, 2.738, 25.132], [7.4, 0.27, 16.736], [5.03, 0.043, 20.983], [3.372, 9.216, 21.182], [10.317, 2.738, 25.135], [10.432, 1.254, 21.46], [3.287, 6.429, 21.521], [4.238, 2.186, 15.916], [7.171, 1.059, 15.459], [1.598, 9.4, 14.911], [1.158, 7.342, 16.748], [3.531, 0.763, 16.49], [5.858, 4.516, 11.864], [10.554, 6.348, 13.884], [10.124, 3.815, 14.374], [4.466, 6.671, 12.125], [3.234, 1.291, 21.483], [9.006, 3.672, 19.507], [6.894, 0.035, 14.316], [9.439, 9.328, 16.712], [4.193, 5.144, 10.106], [3.444, 2.583, 14.398], [2.499, 3.919, 20.711], [8.764, 4.33, 18.128], [0.757, 10.168, 13.948], [0.446, 4.945, 13.632], [5.09, 5.738, 19.607], [4.497, 5.302, 11.643], [8.122, 9.456, 17.478], [8.47, 1.848, 15.062], [0.514, 1.172, 14.484], [2.58, 7.017, 17.644]]}, "run_times": ["melt and quench of 2 cells with the learned potential PET-MAD, 64 runs (170 atoms): 2,314 to 6,516 s each on 4 vCPUs (AMD EPYC, Intel Xeon).", "r²SCAN relaxation, 128 runs (170 atoms): 113 to 1,440 s each on 16 vCPUs (AMD EPYC, Intel Xeon).", "HSE06 single point, 3 runs (170 atoms): 576 to 967 s each on 16 vCPUs (AMD EPYC, Intel Xeon)."]}